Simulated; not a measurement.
{"formula": "Nd2Ti2O5S2", "space_group": "I4/mmm", "property": "point defect", "of": {"defect": "Mg on Nd's site"}, "method": {"name": "HSE06 supercell at one k-point, with the atoms held where r²SCAN left them after a search in PBEsol, and corrected for its size", "program": "VASP 6.6.1, with our DFT code for the band gap and the permittivities, and pydefect 0.10.1 for the correction", "known_error": "Only two deep acceptors' levels were checked, which were 0.06 and 0.13 eV deeper than measured; it binds localised holes less deeply than our study in r²SCAN, by up to 2 eV in the widest gaps."}, "notes": ["Charges from +1 to −1 were calculated, in a supercell of 99 atoms whose images lie 11.5 Å apart. There, at one mean-value k-point, away from Γ, VASP relaxed eleven defect structures with PBEsol, and then, with r²SCAN, the best at each charge that the defect held. A relaxation stops, often at its first step in the second functional, once it is predicted to gain under 4 meV more in the first or 8 meV in the second, and that gain is counted. One that runs out of steps may have up to 50 meV left. The size correction (after Kumagai and Oba) uses a static permittivity of 24 to 117 by axis.", "Only the nearest neighbours are listed, so longer bonds may be left out.", "The remaining notes are on the crystal's structure and ground state.", "Nd is calculated as trivalent, with its 4f electrons held in the core, so their moment and levels are left out. Its PAW file is pslibrary's, regenerated with an added f projector that was set by agreement with VASP.", "The gap in r²SCAN is typically 20 to 30% too narrow, by our tests."], "values": {"host_band_gap_eV": 2.03, "stable_charges": [0, -1], "further_charges_may_be_stable": true, "transition_levels": [{"charges": "0/-1", "above_valence_band_eV": 0.02, "below_conduction_band_eV": 2.01}]}, "structure": {"cell": {"a": 3.847, "c": 23.306}, "sites": [["Nd", "4e", 0, 0, 0.3349], ["Ti", "4e", 0, 0, 0.0769], ["O", "2a", 0, 0, 0], ["O", "8g", 0, 0.5, 0.0958], ["S", "4e", 0, 0, 0.2032]], "relaxed_in": "r²SCAN", "starting_structure": "a measured one from the Crystallography Open Database"}, "ground_state": {"method": "r²SCAN", "program": "our DFT code", "energy_above_hull_meV_per_atom": 0, "magnetic_order_without_4f_moments": "none"}, "notes_on_the_results": {"notes": ["VASP then ran HSE06 on two of the defect's structures and on the perfect cell, with the atoms held. Those are the states that were stable in r²SCAN or might become so, and the hybrid hasn't tested any other charge. The valence-band top is the perfect cell's highest level, moved by r²SCAN's step from its k-point to the true top, and the gap of 2.0 eV is HSE06's by our DFT code. The 4f electrons of Nd are held in the core, so any band edge, level or trapping that they would bring is left out.", "As the Fermi level rises through the gap, the defect's charge goes from 0 to −1. (0/−1) lies 0.02 eV above the valence-band top and 2.01 eV below the conduction-band bottom. No positive state was found to be stable in the gap (but no starting structure put a second hole into the first one's distortion).", "Counting from the valence-band top, the study from r²SCAN's energies, in the same gap, has (0/−1) at 0.28 eV. That study's energy at a charge of 0 isn't plain r²SCAN's, whose self-interaction tends to spread a carrier. The trapped hole's energy is taken from its orbital, as calculated in the same structure without that carrier.", "At a charge of −1, it has 5 S at 2.47 to 2.58 Å, where Nd had 4 O at 2.51 Å and 5 S at 2.86 to 3.07 Å (of which 4 O are now 3.16 Å away), and lies 0.7 Å off the site. At a charge of 0, with one unpaired electron and 48% of the atoms' spin on one S, it has 4 O at 2.15 Å and 4 S at 3.01 Å, where Nd had 4 O at 2.51 Å and 5 S at 2.86 to 3.07 Å (of which 1 S is now 3.66 Å away), and lies 0.6 Å off the site."]}, "run_times": {"this_property": ["Our DFT code, r²SCAN single point (11 atoms, 49 k-points): 8 s on 4 vCPUs (Intel Xeon).", "Our DFT code, HSE06 single point with band energies (11 atoms, 147 k-points, bands at 2 k-points): 2.1 min on 16 vCPUs (Intel Xeon).", "Our DFT code, r²SCAN single point with band energies (11 atoms, 144 k-points, bands at 4 k-points): 9 s on 4 vCPUs (Intel Xeon).", "Our DFT code, r²SCAN DFPT Γ-point phonons, permittivity and Born charges with their ground state (11 atoms, 128 k-points, 512-point k-mesh for the field's response in a reduced basis, 1,536-point k-mesh for the sum of the electric susceptibility): 11 min on 16 vCPUs (AMD EPYC).", "pydefect, finite-size charge corrections, 20 runs: 2 to 4 s each on 4 vCPUs, summing to 55 s.", "Its runs, timed or not, include those on the perfect crystal, and the semilocal search for the defect's structures."]}}